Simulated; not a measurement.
{"formula": "CaPO3F·2H2O", "space_group": "P-1", "property": "infrared spectrum", "method": {"name": "r²SCAN+rVV10, from the harmonic vibrations at Γ and the Born charges, with the response to a field in r²SCAN", "program": "dft", "known_error": "In our tests of r²SCAN on 200 measured infrared and Raman lines of 41 crystals, half of the frequencies were within 1.6% and nine in ten within 7%, soft ones worst, but no intensity was compared with a measurement."}, "notes": ["By symmetry, the optical modes are 36Ag, seen in Raman spectra alone; and 33Au, seen in infrared spectra alone.", "Only a few kinds of bond are examined in naming a mode's motion, so it may also stretch others.", "The lines are at their harmonic, transverse frequencies. Stability away from Γ wasn't calculated. Intensities are areas, averaged over directions and for a mole of the formula as it's written. A relative one has the largest as 100, and is null where symmetry forbids the line. Only the main shares of the kinetic energy are given.", "Harmonic stretches of bonds to H lie several per cent above the real ones.", "The remaining notes are on the crystal's structure and ground state.", "The gap in r²SCAN+rVV10 is typically 20 to 30% too narrow, by our tests."], "caution": "Some of these results are doubtful; see the notes after them.", "structure": {"cell": {"a": 5.702, "b": 5.96, "c": 8.252, "alpha": 109.26, "beta": 92.33, "gamma": 113.85}, "sites": [["Ca", "2i", 0.0251, 0.3282, 0.1493], ["H", "2i", 0.1129, 0.8656, 0.3668], ["H", "2i", 0.1937, 0.7764, 0.5101], ["H", "2i", 0.2255, 0.2943, 0.4785], ["H", "2i", 0.394, 0.2122, 0.3395], ["P", "2i", 0.4445, 0.1494, 0.8469], ["O", "2i", 0.0804, 0.7103, 0.3949], ["O", "2i", 0.2528, 0.1493, 0.967], ["O", "2i", 0.2238, 0.2152, 0.3549], ["O", "2i", 0.2692, 0.6963, 0.0671], ["O", "2i", 0.3601, 0.8678, 0.7162], ["F", "2i", 0.4128, 0.3066, 0.7306]], "relaxed_in": "r²SCAN+rVV10", "starting_structure": "a measured one from the Crystallography Open Database"}, "values": {"infrared_active_lines": 33, "strongest_line_cm-1": 3221, "its_intensity_km_per_mol": 1635, "total_intensity_km_per_mol": 9212, "highest_polar_longitudinal_frequency_cm-1": 3703, "lines": [{"frequency_cm-1": 86, "symmetry": "Ag", "relative_intensity": null, "raman_active": true, "kinetic_energy": "O 51%, F 37%"}, {"frequency_cm-1": 91, "symmetry": "Au", "relative_intensity": 0, "raman_active": false, "kinetic_energy": "O 62%, F 32%", "motion": "turns PO₃F groups"}, {"frequency_cm-1": 100, "symmetry": "Ag", "relative_intensity": null, "raman_active": true, "kinetic_energy": "O 43%, F 36%"}, {"frequency_cm-1": 106, "symmetry": "Ag", "relative_intensity": null, "raman_active": true, "kinetic_energy": "O 62%, F 21%"}, {"frequency_cm-1": 125, "symmetry": "Ag", "relative_intensity": null, "raman_active": true, "kinetic_energy": "O 33%, Ca 30%, P 19%"}, {"frequency_cm-1": 131, "symmetry": "Au", "relative_intensity": 0, "raman_active": false, "kinetic_energy": "O 76%", "motion": "shifts H₂O groups"}, {"frequency_cm-1": 141, "symmetry": "Ag", "relative_intensity": null, "raman_active": true, "kinetic_energy": "O 90%", "motion": "turns PO₃F groups"}, {"frequency_cm-1": 148, "symmetry": "Ag", "relative_intensity": null, "raman_active": true, "kinetic_energy": "O 66%"}, {"frequency_cm-1": 156, "symmetry": "Au", "relative_intensity": 3, "raman_active": false, "kinetic_energy": "O 59%, F 19%, Ca 17%", "motion": "turns PO₃F groups"}, {"frequency_cm-1": 166, "symmetry": "Au", "relative_intensity": 0, "raman_active": false, "kinetic_energy": "O 73%", "motion": "shifts H₂O groups"}, {"frequency_cm-1": 169, "symmetry": "Ag", "relative_intensity": null, "raman_active": true, "kinetic_energy": "O 59%, Ca 24%"}, {"frequency_cm-1": 178, "symmetry": "Ag", "relative_intensity": null, "raman_active": true, "kinetic_energy": "O 64%, Ca 17%"}, {"frequency_cm-1": 181, "symmetry": "Au", "relative_intensity": 4, "raman_active": false, "kinetic_energy": "O 44%, F 40%", "motion": "turns PO₃F groups"}, {"frequency_cm-1": 200, "symmetry": "Ag", "relative_intensity": null, "raman_active": true, "kinetic_energy": "O 79%"}, {"frequency_cm-1": 204, "symmetry": "Au", "relative_intensity": 2, "raman_active": false, "kinetic_energy": "O 70%, Ca 16%", "motion": "shifts H₂O groups"}, {"frequency_cm-1": 211, "symmetry": "Ag", "relative_intensity": null, "raman_active": true, "kinetic_energy": "O 49%, Ca 32%"}, {"frequency_cm-1": 215, "symmetry": "Au", "relative_intensity": 7, "raman_active": false, "kinetic_energy": "O 45%, Ca 34%"}, {"frequency_cm-1": 226, "symmetry": "Ag", "relative_intensity": null, "raman_active": true, "kinetic_energy": "O 55%, Ca 35%"}, {"frequency_cm-1": 237, "symmetry": "Au", "relative_intensity": 3, "raman_active": false, "kinetic_energy": "O 62%, Ca 23%"}, {"frequency_cm-1": 238, "symmetry": "Ag", "relative_intensity": null, "raman_active": true, "kinetic_energy": "O 62%, Ca 17%"}, {"frequency_cm-1": 261, "symmetry": "Au", "relative_intensity": 12, "raman_active": false, "kinetic_energy": "O 62%, Ca 31%"}, {"frequency_cm-1": 262, "symmetry": "Au", "relative_intensity": 9, "raman_active": false, "kinetic_energy": "O 62%, Ca 28%"}, {"frequency_cm-1": 266, "symmetry": "Ag", "relative_intensity": null, "raman_active": true, "kinetic_energy": "O 51%, Ca 32%"}, {"frequency_cm-1": 300, "symmetry": "Au", "relative_intensity": 12, "raman_active": false, "kinetic_energy": "O 58%, Ca 28%"}, {"frequency_cm-1": 303, "symmetry": "Ag", "relative_intensity": null, "raman_active": true, "kinetic_energy": "O 49%, Ca 37%"}, {"frequency_cm-1": 322, "symmetry": "Au", "relative_intensity": 2, "raman_active": false, "kinetic_energy": "O 67%, Ca 23%", "motion": "shifts H₂O groups"}, {"frequency_cm-1": 332, "symmetry": "Ag", "relative_intensity": null, "raman_active": true, "kinetic_energy": "O 68%, Ca 19%", "motion": "shifts H₂O groups"}, {"frequency_cm-1": 350, "symmetry": "Ag", "relative_intensity": null, "raman_active": true, "kinetic_energy": "O 71%, F 22%", "motion": "bends PO₃F groups"}, {"frequency_cm-1": 372, "symmetry": "Au", "relative_intensity": 2, "raman_active": false, "kinetic_energy": "O 71%, F 22%", "motion": "bends PO₃F groups"}, {"frequency_cm-1": 416, "symmetry": "Ag", "relative_intensity": null, "raman_active": true, "kinetic_energy": "O 74%, F 20%", "motion": "bends PO₃F groups"}, {"frequency_cm-1": 449, "symmetry": "Au", "relative_intensity": 0, "raman_active": false, "kinetic_energy": "O 75%, F 18%", "motion": "bends PO₃F groups"}, {"frequency_cm-1": 489, "symmetry": "Ag", "relative_intensity": null, "raman_active": true, "kinetic_energy": "H 68%, O 20%", "motion": "turns H₂O groups"}, {"frequency_cm-1": 490, "symmetry": "Au", "relative_intensity": 15, "raman_active": false, "kinetic_energy": "O 56%, P 20%", "motion": "bends PO₃F groups"}, {"frequency_cm-1": 514, "symmetry": "Au", "relative_intensity": 7, "raman_active": false, "kinetic_energy": "O 64%, P 15%", "motion": "bends PO₃F groups"}, {"frequency_cm-1": 524, "symmetry": "Ag", "relative_intensity": null, "raman_active": true, "kinetic_energy": "O 63%, P 21%", "motion": "bends PO₃F groups"}, {"frequency_cm-1": 536, "symmetry": "Au", "relative_intensity": 19, "raman_active": false, "kinetic_energy": "H 76%, O 18%", "motion": "turns H₂O groups"}, {"frequency_cm-1": 537, "symmetry": "Ag", "relative_intensity": null, "raman_active": true, "kinetic_energy": "O 56%, H 18%", "motion": "bends PO₃F groups"}, {"frequency_cm-1": 569, "symmetry": "Au", "relative_intensity": 7, "raman_active": false, "kinetic_energy": "H 57%, O 28%", "motion": "turns H₂O groups"}, {"frequency_cm-1": 578, "symmetry": "Au", "relative_intensity": 0, "raman_active": false, "kinetic_energy": "O 48%, H 31%", "motion": "bends PO₃F groups"}, {"frequency_cm-1": 579, "symmetry": "Ag", "relative_intensity": null, "raman_active": true, "kinetic_energy": "O 61%, P 18%, F 16%", "motion": "bends PO₃F groups"}, {"frequency_cm-1": 621, "symmetry": "Ag", "relative_intensity": null, "raman_active": true, "kinetic_energy": "H 85%", "motion": "turns H₂O groups"}, {"frequency_cm-1": 666, "symmetry": "Au", "relative_intensity": 14, "raman_active": false, "kinetic_energy": "H 93%", "motion": "turns H₂O groups"}, {"frequency_cm-1": 691, "symmetry": "Au", "relative_intensity": 28, "raman_active": false, "kinetic_energy": "H 86%", "motion": "turns H₂O groups"}, {"frequency_cm-1": 693, "symmetry": "Ag", "relative_intensity": null, "raman_active": true, "kinetic_energy": "H 91%", "motion": "turns H₂O groups"}, {"frequency_cm-1": 764, "symmetry": "Ag", "relative_intensity": null, "raman_active": true, "kinetic_energy": "H 61%, F 18%, P 17%", "motion": "turns H₂O groups"}, {"frequency_cm-1": 771, "symmetry": "Au", "relative_intensity": 11, "raman_active": false, "kinetic_energy": "F 45%, P 32%, H 18%", "motion": "stretches P–F"}, {"frequency_cm-1": 784, "symmetry": "Ag", "relative_intensity": null, "raman_active": true, "kinetic_energy": "H 48%, F 24%, P 20%"}, {"frequency_cm-1": 821, "symmetry": "Ag", "relative_intensity": null, "raman_active": true, "kinetic_energy": "H 87%", "motion": "turns H₂O groups"}, {"frequency_cm-1": 831, "symmetry": "Au", "relative_intensity": 4, "raman_active": false, "kinetic_energy": "H 89%", "motion": "turns H₂O groups"}, {"frequency_cm-1": 912, "symmetry": "Au", "relative_intensity": 8, "raman_active": false, "kinetic_energy": "H 94%", "motion": "turns H₂O groups"}, {"frequency_cm-1": 941, "symmetry": "Ag", "relative_intensity": null, "raman_active": true, "kinetic_energy": "H 92%", "motion": "turns H₂O groups"}, {"frequency_cm-1": 1008, "symmetry": "Au", "relative_intensity": 8, "raman_active": false, "kinetic_energy": "O 85%", "motion": "stretches P–O symmetrically"}, {"frequency_cm-1": 1014, "symmetry": "Ag", "relative_intensity": null, "raman_active": true, "kinetic_energy": "O 85%", "motion": "stretches P–O symmetrically"}, {"frequency_cm-1": 1120, "symmetry": "Au", "relative_intensity": 48, "raman_active": false, "kinetic_energy": "O 58%, P 41%", "motion": "stretches P–O antisymmetrically"}, {"frequency_cm-1": 1143, "symmetry": "Ag", "relative_intensity": null, "raman_active": true, "kinetic_energy": "O 58%, P 41%", "motion": "stretches P–O antisymmetrically"}, {"frequency_cm-1": 1172, "symmetry": "Ag", "relative_intensity": null, "raman_active": true, "kinetic_energy": "O 57%, P 43%", "motion": "stretches P–O antisymmetrically"}, {"frequency_cm-1": 1173, "symmetry": "Au", "relative_intensity": 50, "raman_active": false, "kinetic_energy": "O 54%, P 45%", "motion": "stretches P–O antisymmetrically"}, {"frequency_cm-1": 1564, "symmetry": "Au", "relative_intensity": 5, "raman_active": false, "kinetic_energy": "H 94%", "motion": "bends H₂O groups"}, {"frequency_cm-1": 1587, "symmetry": "Ag", "relative_intensity": null, "raman_active": true, "kinetic_energy": "H 93%", "motion": "bends H₂O groups"}, {"frequency_cm-1": 1665, "symmetry": "Au", "relative_intensity": 7, "raman_active": false, "kinetic_energy": "H 94%", "motion": "bends H₂O groups"}, {"frequency_cm-1": 1670, "symmetry": "Ag", "relative_intensity": null, "raman_active": true, "kinetic_energy": "H 94%", "motion": "bends H₂O groups"}, {"frequency_cm-1": 3214, "symmetry": "Ag", "relative_intensity": null, "raman_active": true, "kinetic_energy": "H 94%", "motion": "stretches O–H"}, {"frequency_cm-1": 3221, "symmetry": "Au", "relative_intensity": 100, "raman_active": false, "kinetic_energy": "H 94%", "motion": "stretches O–H"}, {"frequency_cm-1": 3313, "symmetry": "Ag", "relative_intensity": null, "raman_active": true, "kinetic_energy": "H 95%", "motion": "stretches O–H"}, {"frequency_cm-1": 3322, "symmetry": "Au", "relative_intensity": 89, "raman_active": false, "kinetic_energy": "H 94%", "motion": "stretches O–H"}, {"frequency_cm-1": 3547, "symmetry": "Ag", "relative_intensity": null, "raman_active": true, "kinetic_energy": "H 94%", "motion": "stretches O–H"}, {"frequency_cm-1": 3559, "symmetry": "Au", "relative_intensity": 47, "raman_active": false, "kinetic_energy": "H 94%", "motion": "stretches O–H"}, {"frequency_cm-1": 3678, "symmetry": "Ag", "relative_intensity": null, "raman_active": true, "kinetic_energy": "H 94%", "motion": "stretches O–H"}, {"frequency_cm-1": 3686, "symmetry": "Au", "relative_intensity": 39, "raman_active": false, "kinetic_energy": "H 94%", "motion": "stretches O–H"}]}, "ground_state": {"method": "r²SCAN+rVV10", "program": "dft", "energy_above_hull_meV_per_atom": 27, "magnetic_order": "none"}, "notes_on_the_results": {"notes": ["The second strongest line, at 3322 cm⁻¹, is 89% as strong as the strongest, so a small error could make them change places.", "The Born charges, as means over directions and each element's atoms, are 2.40 for Ca, 0.59 for H, 3.20 for P, −1.40 for O and −0.96 for F. A line's dipole needn't follow from the mean Born charges, since their principal values run from 0.26 to 1.36 for H, from −2.37 to −0.75 for O and from −1.58 to −0.59 for F.", "The remaining notes are on the crystal's structure and ground state.", "Its volume ends 5% smaller than in the measured structure from which it began. The calculation leaves out thermal and zero-point expansion."]}, "run_times": {"this_property": ["r²SCAN+rVV10 finite-difference Γ-point phonons with their ground state (24 atoms, 48 k-points): 4.1 min on 16 vCPUs (AMD EPYC).", "r²SCAN DFPT permittivity and Born charges with their ground state (24 atoms, 48 k-points, further k-points of its own for the field's response): 16 s on 16 vCPUs (AMD EPYC).", "Together these used 70 vCPU-minutes."]}}